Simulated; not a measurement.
{"formula": "Zr6Co7Al16", "space_group": "Fm-3m", "property": "electric field gradients and quadrupole couplings", "method": {"name": "r²SCAN", "program": "dft", "known_error": "In our tests on 74 crystals, none a known magnet or with a U, 83 quadrupole couplings lay typically 10% from the measured ones, but small ones can be far off, and in four salts with nearly degenerate d orbitals Fe's Mössbauer splittings were mostly 1.6 to 3 times too large."}, "notes": ["The gradients are for atoms at rest. Vzz is the tensor's principal value of largest size. A coupling is the size of eQVzz/h, for the isotope's tabulated quadrupole moment Q (Stone, IAEA, INDC(NDS)-0833, 2021). A site's number counts its element's sites in the structure's order.", "The gradients are those of the magnetic state, whose order, uneven filling of the orbitals or slight distortion can give a site a gradient or an asymmetry that the structure's symmetry forbids. Where it makes a site's atoms differ, the largest is given. An NQR line leaves out the hyperfine field of that order, which would split it.", "The remaining notes are on the crystal's structure and ground state.", "r²SCAN puts the magnetic metals Cr, Fe and Co too low in energy beside many of their compounds, so one that has been made can seem unstable, most of all where that element is among its competing phases.", "r²SCAN can give a metal moments that are too large, or that the real one lacks, and can choose the wrong order."], "structure": {"cell": {"a": 12.005}, "sites": [["Zr", "24e", 0.3009, 0, 0], ["Co", "4a", 0, 0, 0], ["Co", "24d", 0, 0.25, 0.25], ["Al", "32f", 0.1184, 0.1184, 0.1184], ["Al", "32f", 0.3332, 0.3332, 0.3332]], "relaxed_in": "r²SCAN", "starting_structure": "a calculated one from the Materials Project"}, "values": {"sites": {"Zr": {"Vzz_1e21_V_per_m2": 7.75, "asymmetry": 0.0, "isotope": "91Zr", "quadrupole_coupling_size_MHz": 33.0, "highest_NQR_line_MHz": 9.89}, "Co1": {"Vzz_1e21_V_per_m2": 0.0}, "Co2": {"Vzz_1e21_V_per_m2": 3.47, "asymmetry": 0.47, "isotope": "59Co", "quadrupole_coupling_size_MHz": 35.2, "highest_NQR_line_MHz": 7.37}, "Al1": {"Vzz_1e21_V_per_m2": 0.16, "asymmetry": 0.0, "Vzz_axis": "along ⟨111⟩ (towards a neighbouring Co)", "isotope": "27Al", "quadrupole_coupling_size_MHz": 0.575, "highest_NQR_line_MHz": 0.172}, "Al2": {"Vzz_1e21_V_per_m2": 1.67, "asymmetry": 0.0, "Vzz_axis": "along ⟨111⟩", "isotope": "27Al", "quadrupole_coupling_size_MHz": 5.91, "highest_NQR_line_MHz": 1.77}}}, "ground_state": {"method": "r²SCAN", "program": "dft", "energy_above_hull_meV_per_atom": 4, "magnetic_order": "ferrimagnetic"}, "notes_on_the_results": {"notes": ["By Löwdin's projections, Al1's p orbital along the axis of Vzz holds 0.74 electrons, and the two across it 0.81 each on average; Al2's p orbital along the axis of Vzz holds 0.78 electrons, and the two across it 0.83 each on average. These counts move charge from anions to cations, so they compare only between sites with like neighbours, and to about 0.03 electron. In our tests an imbalance of under 0.2 electron followed the gradient poorly.", "At Zr and Co2, a coarser mesh of k-points may change the gradient by up to a quarter, or by 0.04 × 10²¹ V/m² where it is small."]}, "run_times": {"this_property": ["r²SCAN single point with electric field gradients, 2 runs (29 atoms, spin-polarised): 32 s (5×5×5 k-mesh) and 41 s (6×6×6 k-mesh) on 16 vCPUs (AMD EPYC).", "r²SCAN single point (29 atoms, 6×6×6 k-mesh, spin-polarised): 38 s on 16 vCPUs (AMD EPYC).", "Together these used 30 vCPU-minutes."]}}